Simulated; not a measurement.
{"formula": "Mg2PtSi", "space_group": "P6_3/mmc", "property": "optical response and colour of a metal", "method": {"name": "r²SCAN", "program": "dft", "known_error": "In our tests on 21 metals, its reflectance near 633 nm missed the measured one by 4 percentage points in the median, but by 19 to 28 in copper, TiN and AuAl₂, and in an earlier test by 38 in VN."}, "notes": ["The spectrum is that of independent particles, without local fields or spin–orbit coupling. The free electrons' damping isn't calculated, but taken as 0.1 eV. The transitions between bands are smeared by 0.1 eV, and their lifetimes, which would smooth peaks and dips, are left out.", "A reflectance is a flat surface's at normal incidence, and the colour is that of its mirror reflection in daylight. They and ε are means over polarisations. The film is free-standing and has that mean ε, and the sunlight is AM1.5G. The sphere is far smaller than the wavelength, and a value for a range is a mean over photon energy.", "The lowest plasmon is taken as the first energy at which ε₁ rises through zero with an ε₂ under 2, or under 5 if that zero is sharp. The strongest peak of energy loss can lie far higher. Over 8 eV ε₁ often grazes zero, so the plasmon can be many eV wide, and another zero could have counted. Its energy hasn't been tested against measurement."], "values": {"unscreened_plasma_energy_of_free_electrons_eV": 4.62, "least_unscreened_plasma_energy_over_polarisations_eV": 2.37, "polarisation_of_plasmon_and_onset": "across c", "lowest_plasmon_eV": 16.41, "interband_onset_eV": null, "reflectance_percent": {"450 nm": 45, "550 nm": 49, "633 nm": 48, "650 nm": 47}, "permittivity_at_633_nm": {"ε1": 9.2, "ε2": 17}, "interband_ε2": {"0.5 eV": 12, "0.75 eV": 12, "1 eV": 5.8, "1.25 eV": 5.1, "1.5 eV": 8.5, "2 eV": 17, "3 eV": 10, "5 eV": 8.8}, "colour_CIELAB": {"L*": 75, "a*": -2, "b*": 3, "C*": 3}, "sunlight_absorbed_by_an_opaque_piece_percent": 52, "daylight_through_a_10_nm_film_percent": 26, "width_of_hyperbolic_range_eV": 0.36, "absorption_of_a_small_sphere_in_water_um2_per_um3": {"400 to 700 nm": 14, "700 to 1350 nm": 6.2}, "mean_interband_ε2_from_800_to_2500_nm": 8.4}, "structure": {"cell": {"a": 4.276, "c": 8.515}, "sites": [["Mg", "4f", "1/3", "2/3", 0.5851], ["Pt", "2c", "1/3", "2/3", 0.25], ["Si", "2b", 0, 0, 0.25]], "relaxed_in": "r²SCAN", "starting_structure": "a measured one from the Crystallography Open Database"}, "ground_state": {"method": "r²SCAN", "program": "dft", "energy_above_hull_meV_per_atom": 0, "magnetic_order": "none"}, "notes_on_the_results": {"notes": ["The free electrons' plasma energy is 4.62 eV (5.4 across c and 2.4 along c). The plasmon is given for light polarised across c, where the crystal conducts best. That polarisation's ε₁ first rises through zero at 1.28 eV, but with an ε₂ of 9.0 that is too damped to count as a plasmon. The lowest zero that is sharp, or has little loss, is the plasmon at 16.41 eV.", "Up to 8 eV, the mean ε₂ of the transitions between bands has local peaks of 18 at 2.1 eV, 13 at 4.3 eV and 6.3 at 7.4 eV. For light polarised across c, the ε₂ of the transitions between bands is already over 1 at 0.3 eV, the lowest energy that is looked at, so no onset is given. A clear window, in which it stays under 1 just above the plasmon, is looked for only where the plasmon lies under 5 eV.", "At 633 nm, depending on the polarisation, it reflects 50% across c and 43% along c, a contrast of 8 points by the unrounded values.", "Between 0.5 and 5 eV, a small sphere of it in water absorbs with its most prominent peak at 1.21 eV, where its cross-section for each volume is 10 μm² per μm³ and ε is −3.4 + 8.5i for the polarisation that absorbs most. By 5 eV that cross-section has risen further, to 58. The sphere's plasmon needs ε₁ near −3.5 and a small ε₂.", "From 0.75 eV to 1.11 eV the crystal is hyperbolic: ε₁ is negative for one polarisation and positive for another, and in both larger in size than ε₂. The loss matters least at 0.92 eV, where ε is −24 + 14i across c and 6.5 + 1.9i along c. Its lower end is set by the positive ε₁, where ε is 3.2 + 3.3i along c. Its upper end is set by the negative ε₁, where ε is −8.6 + 8.9i across c."]}, "run_times": {"this_property": ["r²SCAN single point with independent-particle optics (8 atoms, 500 k-points, 51 empty bands): 8.9 min on 4 vCPUs (AMD EPYC)."]}}